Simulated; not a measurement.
{"material": "amorphous SiO₂/largely crystalline HfO₂ with an oxide layer of 75% Zr and 25% Pb", "family": "dipole layers between amorphous silica and largely crystalline hafnia", "design": {"dopant": "Zr", "codopant": "Pb", "share": 25}, "added_cations_1e14_per_cm2": {"Pb": 1.81, "Zr": 5.44}, "method": "Learned potentials made this structure. NEP89 quenched the two films, and PET-MAD relaxed them, and then, with every mass set to 25 u, melted the middle of the stack at 5000 K, held it at 3200 K for 4.5 ps, cooled it to 1400 K in 9 ps and then to 100 K, and relaxed it. r²SCAN at 500 eV (PAW, Γ point, dipole correction) then relaxed it for up to 12 steps, towards 0.12 eV/Å. Atoms tagged 0 stayed where the potentials put them, and those tagged 2 moved as one body. The undoped stacks' and crystalline oxides' values were calculated beforehand in the DFT code, with the same PAW files. A threshold shift is the vacuum step of a blank, which is the same stack with a layer of HfO₂, less this stack's.", "check_against_measurements": "This method missed its check: for six elements, differences between mean shifts were 0.32 V off, where 0.25 was allowed and predicting no change gives 0.44. That supports a large change's direction, and not its size. The other quantities are unchecked. No measured shift was compared for Pb. No measured shift was compared for Zr.", "limits": "There is no silicon channel, gate metal or fixed charge, and the layer was put at the interface by hand. The potentials have no explicit long-range electrostatics. PET-MAD's energies favour large dipoles more than r²SCAN's do, so it probably exaggerates differences between layers. The slab's free faces can set its gap. The melt's height is fixed by an assumed volume for each oxide, which the added thickness mostly repeats.", "note": "This is one small glass. Its step scatters from glass to glass by 0.6 to 1.2 V, depending on the layer, so only the mean of many is a prediction. A state's shares are as the DFT code divides it among the atoms, and another division would give other shares.", "zero_of_the_shifts": "The blank only adds HfO₂ to HfO₂, which should shift nothing, yet its vacuum step lies 0.26 ± 0.05 V from that of the stack with no layer, for an unknown cause. So the zero of these shifts is unsure by about that much, and those from the blank were mostly more negative than the measured ones. This layer's mean shift is negative from the blank and positive from the stack with no layer, so the calculation doesn't show which way it moves a threshold.", "threshold_shift_of_all_cells_V": {"mean": -0.246, "standard_error": 0.059, "cells": 128, "mean_from_the_stack_with_no_layer": 0.019}, "r2SCAN": {"vacuum_step_hafnia_less_silica_eV": -0.405, "slab_gap_eV": 3.843, "highest_filled_state_shares": {"Si": 0.0, "O": 0.93, "Hf": 0.05, "Zr": 0.01, "Pb": 0.01}, "lowest_empty_state_shares": {"Si": 0.01, "O": 0.38, "Hf": 0.17, "Zr": 0.42, "Pb": 0.02}, "threshold_shift_V": -0.556, "largest_force_left_eV_per_angstrom": 0.108, "dopants": {"Pb": {"effective_coordination_number": 3.99, "oxygen_bond_angstrom": 2.387, "share_of_its_oxygens_on_Si": 0.25, "share_of_its_oxygens_on_Hf": 0.75}, "Zr": {"effective_coordination_number": 4.9, "oxygen_bond_angstrom": 2.058, "share_of_its_oxygens_on_Si": 0.39, "share_of_its_oxygens_on_Hf": 0.61}}, "Si_O_Si_bridges": 42, "oxygens_on_one_Si": 12, "O_O_bonds": 0}, "structure_from_the_learned_potentials": {"cell_angstrom": [10.5, 10.5, 29.0], "elements": "Si O Si O O Si Si O Si O O O O Si O Si O O O O Si O Si O O Si Si Si O O O O Si O O Si O O O Si O O O Si O Si O O O O O O O Si Si O O O O O O O Si Si Si O Si O O Si O O Hf Hf Hf Hf Hf O O O Hf Hf O Hf Hf O O O O O O Hf O O O O O O Hf Hf O Hf O O O O O O Hf O O O Hf O Hf O Hf Hf O O O O O Hf O Hf O O O O O Hf Hf O Hf Hf O O O O O O O O O Zr Pb O O O O Zr Zr Zr O Pb O O O O Zr Zr O O O O", "tags": "1111001010010000000001011110000101010010101000101011001100011111111100112221222221112211211212121111121211121212221211212212121212211221211121221111111111111111111111", "positions_angstrom": [[6.87, 4.753, 8.834], [6.519, 2.17, 11.555], [9.407, 1.938, 13.093], [8.188, 0.861, 13.049], [0.617, 8.298, 5.579], [5.634, 7.336, 8.26], [3.972, 4.041, 9.96], [6.863, 6.361, 8.71], [7.812, 6.111, 12.892], [8.092, 10.269, 7.656], [0.619, 5.64, 5.715], [4.847, 7.957, 9.484], [3.835, 1.949, 5.089], [0.667, 4.243, 6.545], [4.625, 6.351, 7.434], [8.202, 0.136, 6.061], [4.425, 3.103, 7.331], [7.179, 9.641, 5.249], [0.771, 4.534, 8.144], [8.822, 2.155, 8.29], [4.677, 1.736, 8.169], [5.38, 4.472, 9.35], [8.435, 2.931, 6.923], [2.335, 8.822, 9.649], [3.352, 2.558, 14.351], [0.876, 7.802, 14.058], [1.299, 0.998, 11.46], [1.352, 7.004, 6.175], [7.817, 1.752, 5.938], [5.42, 7.312, 5.088], [9.778, 3.491, 6.223], [0.154, 1.095, 12.568], [3.579, 0.453, 5.732], [6.599, 9.798, 11.771], [2.006, 3.444, 6.113], [3.827, 8.907, 10.302], [9.753, 10.49, 5.581], [1.272, 7.04, 7.809], [4.015, 8.29, 11.798], [5.799, 8.831, 5.654], [9.747, 2.631, 14.488], [2.869, 7.014, 5.627], [2.847, 5.11, 9.465], [7.788, 0.97, 8.704], [6.238, 1.427, 8.493], [0.658, 9.84, 6.077], [7.795, 4.103, 9.986], [2.009, 0.063, 5.522], [0.61, 6.15, 10.292], [0.725, 9.852, 7.686], [8.135, 0.626, 10.241], [6.732, 7.254, 13.168], [3.978, 0.544, 7.31], [3.627, 3.347, 5.935], [10.27, 7.278, 11.127], [0.776, 0.443, 10.034], [5.976, 8.555, 7.247], [4.214, 4.76, 5.336], [7.401, 4.099, 7.446], [10.242, 8.527, 10.039], [6.977, 4.786, 12.352], [3.973, 2.383, 9.567], [7.517, 3.555, 11.472], [1.418, 5.777, 8.947], [7.355, 0.678, 11.66], [2.189, 2.348, 11.433], [0.877, 9.488, 9.295], [8.889, 6.601, 11.715], [4.566, 9.791, 5.171], [4.319, 6.324, 5.831], [8.968, 3.094, 12.028], [0.509, 7.784, 12.482], [6.82, 4.447, 22.38], [9.407, 2.694, 23.479], [4.157, 9.696, 23.472], [10.284, 6.527, 19.815], [9.409, 9.693, 23.476], [8.26, 0.947, 23.904], [5.411, 6.194, 21.896], [2.689, 6.196, 22.092], [1.573, 4.447, 22.383], [2.782, 7.421, 18.797], [1.292, 9.627, 18.086], [5.686, 2.7, 19.544], [9.406, 6.192, 23.478], [5.451, 4.449, 23.855], [6.324, 7.978, 20.125], [2.084, 7.503, 16.872], [0.2, 7.949, 23.845], [7.44, 2.565, 18.575], [4.882, 3.542, 17.879], [1.573, 7.947, 22.375], [1.442, 0.704, 20.242], [8.259, 4.447, 23.907], [9.253, 8.149, 20.069], [0.2, 4.442, 23.853], [4.669, 7.293, 17.492], [9.888, 7.004, 17.723], [8.607, 6.259, 16.349], [2.618, 0.64, 18.652], [9.196, 0.782, 20.342], [6.822, 7.942, 22.377], [9.375, 9.922, 17.797], [2.686, 2.699, 22.095], [6.621, 0.986, 20.342], [10.068, 2.279, 18.248], [4.718, 0.276, 13.285], [0.162, 2.689, 21.897], [5.506, 9.883, 19.748], [7.941, 6.192, 22.085], [2.23, 2.758, 18.281], [5.408, 2.705, 21.896], [6.824, 0.946, 22.377], [2.686, 9.697, 22.084], [10.332, 9.823, 19.77], [5.449, 0.948, 23.844], [0.058, 8.672, 16.794], [0.634, 3.997, 17.996], [8.26, 7.939, 23.904], [0.168, 6.651, 15.008], [7.936, 2.698, 22.09], [3.01, 7.95, 23.902], [9.616, 4.526, 16.637], [4.157, 2.698, 23.481], [1.364, 7.911, 20.221], [1.571, 0.946, 22.377], [4.328, 1.184, 19.505], [3.01, 0.945, 23.903], [8.178, 8.179, 15.922], [0.159, 9.698, 21.891], [5.451, 7.947, 23.848], [6.362, 8.31, 16.793], [3.218, 4.218, 13.387], [3.009, 4.45, 23.912], [4.158, 6.197, 23.481], [5.835, 6.193, 19.419], [5.409, 9.692, 21.889], [1.596, 4.069, 16.118], [9.786, 4.531, 19.649], [3.952, 6.05, 19.594], [0.166, 6.192, 21.898], [6.595, 4.473, 20.231], [0.2, 0.942, 23.851], [7.933, 9.694, 22.095], [0.43, 9.158, 14.868], [5.438, 8.808, 13.027], [2.763, 0.203, 14.56], [2.503, 7.7, 14.154], [4.344, 10.455, 10.229], [8.505, 5.556, 14.297], [1.434, 5.694, 18.843], [0.064, 4.491, 14.757], [3.427, 3.061, 16.609], [3.619, 7.032, 15.679], [3.956, 5.169, 15.009], [8.422, 1.265, 16.93], [3.393, 1.09, 16.72], [5.119, 8.424, 15.146], [1.368, 4.695, 13.281], [7.026, 6.406, 17.581], [8.956, 2.627, 19.918], [4.027, 1.327, 11.637], [6.324, 9.888, 17.889], [2.442, 0.03, 12.09], [4.137, 3.948, 11.589], [3.663, 9.263, 19.18]]}, "structure_after_r2SCAN": {"cell_angstrom": [10.5, 10.5, 29.0], "elements": "Si O Si O O Si Si O Si O O O O Si O Si O O O O Si O Si O O Si Si Si O O O O Si O O Si O O O Si O O O Si O Si O O O O O O O Si Si O O O O O O O Si Si Si O Si O O Si O O Hf Hf Hf Hf Hf O O O Hf Hf O Hf Hf O O O O O O Hf O O O O O O Hf Hf O Hf O O O O O O Hf O O O Hf O Hf O Hf Hf O O O O O Hf O Hf O O O O O Hf Hf O Hf Hf O O O O O O O O O Zr Pb O O O O Zr Zr Zr O Pb O O O O Zr Zr O O O O", "tags": "1111001010010000000001011110000101010010101000101011001100011111111100112221222221112211211212121111121211121212221211212212121212211221211121221111111111111111111111", "positions_angstrom": [[6.866, 4.753, 8.824], [6.483, 2.201, 11.482], [9.323, 2.02, 13.109], [8.123, 0.924, 13.033], [0.617, 8.298, 5.579], [5.634, 7.336, 8.26], [3.955, 4.06, 9.929], [6.863, 6.361, 8.71], [7.628, 6.195, 12.68], [8.092, 10.269, 7.656], [0.619, 5.64, 5.715], [4.81, 7.99, 9.452], [3.835, 1.949, 5.089], [0.667, 4.243, 6.545], [4.625, 6.351, 7.434], [8.202, 0.136, 6.061], [4.425, 3.103, 7.331], [7.179, 9.641, 5.249], [0.771, 4.534, 8.144], [8.822, 2.155, 8.29], [4.677, 1.736, 8.169], [5.375, 4.472, 9.336], [8.435, 2.931, 6.923], [2.279, 8.867, 9.641], [2.962, 2.616, 14.189], [0.62, 8.008, 13.89], [1.229, 1.14, 11.431], [1.352, 7.004, 6.175], [7.817, 1.752, 5.938], [5.42, 7.312, 5.088], [9.778, 3.491, 6.223], [0.072, 1.231, 12.521], [3.579, 0.453, 5.732], [6.564, 9.842, 11.705], [2.006, 3.444, 6.113], [3.786, 8.969, 10.247], [9.753, 10.49, 5.581], [1.272, 7.04, 7.809], [3.92, 8.382, 11.754], [5.799, 8.831, 5.654], [9.63, 2.704, 14.515], [2.869, 7.014, 5.627], [2.826, 5.143, 9.468], [7.788, 0.97, 8.704], [6.238, 1.427, 8.493], [0.658, 9.84, 6.077], [7.816, 4.081, 9.936], [2.009, 0.063, 5.522], [0.55, 6.21, 10.254], [0.725, 9.852, 7.686], [8.151, 0.66, 10.241], [6.553, 7.329, 12.962], [3.978, 0.544, 7.31], [3.627, 3.347, 5.935], [10.131, 7.352, 10.988], [0.74, 0.508, 10.019], [5.976, 8.555, 7.247], [4.214, 4.76, 5.336], [7.401, 4.099, 7.446], [10.14, 8.574, 9.878], [6.806, 4.868, 12.154], [3.935, 2.405, 9.535], [7.441, 3.594, 11.42], [1.39, 5.795, 8.944], [7.32, 0.718, 11.633], [2.089, 2.518, 11.411], [0.833, 9.547, 9.288], [8.739, 6.661, 11.532], [4.566, 9.791, 5.171], [4.319, 6.324, 5.831], [8.858, 3.218, 12.1], [0.28, 7.992, 12.313], [6.308, 4.813, 22.109], [8.896, 3.06, 23.208], [3.646, 10.062, 23.2], [9.791, 6.854, 19.561], [8.898, 10.059, 23.205], [7.749, 1.313, 23.633], [4.899, 6.56, 21.624], [2.178, 6.562, 21.82], [1.062, 4.813, 22.112], [2.304, 7.739, 18.578], [0.844, 9.908, 17.819], [5.199, 3.045, 19.278], [8.895, 6.558, 23.207], [4.94, 4.815, 23.584], [5.838, 8.328, 19.858], [1.75, 7.748, 16.623], [-0.311, 8.315, 23.574], [6.946, 2.921, 18.29], [4.41, 3.87, 17.601], [1.062, 8.313, 22.104], [0.937, 1.042, 19.977], [7.748, 4.813, 23.636], [8.753, 8.487, 19.768], [-0.311, 4.808, 23.581], [4.316, 7.465, 17.319], [9.497, 7.328, 17.456], [8.22, 6.501, 16.159], [2.159, 0.93, 18.435], [8.708, 1.113, 20.068], [6.311, 8.308, 22.105], [8.927, 10.251, 17.457], [2.175, 3.065, 21.824], [6.16, 1.353, 20.062], [9.598, 2.595, 18.02], [4.72, 0.446, 13.209], [-0.349, 3.055, 21.626], [5.047, 10.237, 19.48], [7.43, 6.558, 21.814], [1.78, 3.022, 18.028], [4.896, 3.071, 21.624], [6.312, 1.312, 22.106], [2.175, 10.063, 21.812], [9.836, 10.156, 19.495], [4.938, 1.314, 23.572], [-0.363, 8.987, 16.517], [0.21, 4.29, 17.808], [7.749, 8.305, 23.633], [-0.179, 6.906, 14.802], [7.424, 3.064, 21.819], [2.499, 8.316, 23.631], [9.225, 4.787, 16.433], [3.646, 3.064, 23.21], [0.852, 8.268, 19.95], [1.06, 1.312, 22.106], [3.853, 1.508, 19.292], [2.498, 1.311, 23.631], [7.736, 8.389, 15.637], [-0.352, 10.064, 21.62], [4.939, 8.313, 23.577], [5.991, 8.544, 16.644], [2.816, 4.205, 13.127], [2.498, 4.816, 23.641], [3.647, 6.563, 23.21], [5.32, 6.538, 19.191], [4.898, 10.058, 21.617], [1.216, 4.425, 15.949], [9.308, 4.852, 19.413], [3.437, 6.381, 19.406], [-0.346, 6.558, 21.627], [6.082, 4.809, 19.97], [-0.311, 1.308, 23.58], [7.422, 10.06, 21.823], [0.214, 9.418, 14.621], [5.343, 8.911, 12.96], [2.707, 0.209, 14.534], [2.232, 7.804, 13.966], [4.298, 10.516, 10.179], [8.254, 5.664, 14.107], [0.963, 6.007, 18.646], [-0.289, 4.717, 14.567], [2.99, 3.32, 16.354], [3.266, 7.097, 15.502], [3.524, 5.212, 14.755], [7.982, 1.646, 16.651], [2.979, 1.333, 16.545], [4.79, 8.5, 14.976], [0.989, 4.806, 13.067], [6.687, 6.678, 17.43], [8.442, 2.956, 19.661], [3.985, 1.417, 11.605], [5.858, 10.188, 17.622], [2.387, 0.188, 12.051], [4.105, 3.94, 11.551], [3.216, 9.574, 18.907]]}, "run_times": ["melt and quench of 2 cells with the learned potential PET-MAD, 64 runs (166 atoms): 2,293 to 5,320 s each on 4 vCPUs (AMD EPYC, Intel Xeon).", "r²SCAN relaxation, 128 runs (166 atoms): 128 to 1,080 s each on 16 vCPUs (AMD EPYC, Intel Xeon).", "HSE06 single point, 4 runs (166 atoms): 468 to 737 s each on 16 vCPUs (AMD EPYC, Intel Xeon)."]}